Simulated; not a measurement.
{"formula": "ZnO", "space_group": "Fm-3m", "property": "refractive index and optical absorption", "method": {"name": "r²SCAN by independent particles, moved to HSE06's gap, without excitons, local fields, phonons or spin–orbit coupling", "program": "dft", "known_error": "In our tests on 54 crystals with direct gaps over 1.2 eV, it missed the refractive index measured below the gap by 3% on average, while Abbe numbers were about a quarter too high, and absorption near the edge was often only half the measured."}, "notes": ["The onsets share the error of HSE06's gap. In our tests on 31 oxides and halides of Zn, Cd, Ga, In, Ge, Sn or Sb, HSE06's gap was nearly always narrower than the measured one, by 0.55 eV on average.", "The remaining notes are on the crystal's structure and ground state.", "A real form can lie above another if it is made at high pressure or temperature. DFT can also misrank two forms, as r²SCAN puts rutile above anatase, and hcp Co above bcc.", "The gap of an oxide of Zn, Cd, In or tetravalent Sn in r²SCAN is often half the real one."], "caution": "Some of these results are doubtful; see the notes after them.", "values": {"refractive_index_at_long_wavelengths": 2.08, "electronic_permittivity": 4.31, "refractive_index_at_589_nm": 2.13, "abbe_number": 28, "onset_of_direct_absorption_at_1_per_μm_eV": 3.96, "onset_above_band_gap_eV": 1.22, "onset_of_direct_absorption_at_10_per_μm_eV": 4.36, "direct_absorption_at_589_nm_per_μm": 0, "efficiency_of_an_ideal_solar_cell_0.5_μm_thick_by_direct_absorption_percent": 0.0}, "measured": ["Measured on ZnO (wurtzite, P63mc): electronic permittivity 3.75.", "Measured on ZnO (P63mc): electronic permittivity 3.7 (optical frequencies).", "Measured on ZnO (zincite, P63mc): refractive index 2.013 (at 589 nm).", "Measured on ZnO (hexagonal, P63mc): refractive index 2.004 (293 K).", "Measured on ZnO (zincite, P63mc): refractive index 2.008 (at 589 nm)."], "structure": {"cell": {"a": 4.267}, "sites": [["Zn", "4a", 0, 0, 0], ["O", "4b", 0.5, 0.5, 0.5]], "relaxed_in": "r²SCAN", "starting_structure": "a calculated one from the Materials Project"}, "ground_state": {"method": "r²SCAN", "program": "dft", "energy_above_hull_meV_per_atom": 103, "magnetic_order": "none"}, "notes_on_the_results": {"notes": ["Every transition is moved up by 0.96 eV, which makes the least direct gap 3.96 eV, as in HSE06. The band gap in HSE06 is 2.74 eV, and without phonons nothing is absorbed between the two.", "The transition across r²SCAN's least direct gap, at Γ, is allowed: its Kane energy 2|p|²/m is 12 eV, as a mean over polarisations. That is summed over the 3 transitions within about 0.03 eV of the lowest.", "Up to 11 eV, the mean ε₂, smoothed, has peaks of 4.3 at 7.3 eV and 7.5 at 9.2 eV.", "Sunlight (AM1.5G) offers 3.6 mA/cm² above the band gap of 2.74 eV, of which a film 500 nm thick on a mirror, with no reflection at its front, absorbs 0.0. With only the radiative loss of a perfect absorber with that gap, a film's efficiency would be 0.0%. That counts only direct absorption. With so indirect a gap a real film also absorbs with a phonon's help, as silicon does, and could be far more efficient.", "The remaining notes are on the crystal's structure and ground state.", "The crystal lies 103 meV per atom above another structure of this formula, a measured one (COD 2300450) in space group P6_3mc."]}, "run_times": {"this_property": ["HSE06 single point with band energies (2 atoms, 432 k-points, bands at 1 k-point): 5 s on 16 vCPUs (AMD EPYC).", "r²SCAN single point with independent-particle optics, 2 runs (2 atoms, 9×9×9 k-mesh): 1 s (1 k-point for the optics, 4 empty bands) and 2 s (6 empty bands) on 4 vCPUs (AMD EPYC).", "Together these used 92 vCPU-seconds."]}}